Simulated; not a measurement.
{"formula": "C6H6F4N2O3", "space_group": "P2_1", "property": "spin–orbit splittings at the band edges", "method": {"name": "r²SCAN with spin–orbit coupling", "program": "dft", "known_error": "In our tests on 11 semiconductors with no atom heavier than tellurium, r²SCAN's split-off energies were typically 5% under the measured ones (in Carrier and Wei, arXiv:cond-mat/0403409), while its gaps are usually too narrow, and its spin splittings have had only one test against measurement (Sakano et al., arXiv:1205.3005)."}, "notes": ["The bands, and so the gap, were made self-consistent with spin–orbit coupling, with no atom moved.", "Coordinates of k are in the reciprocal axes of the conventional cell.", "The remaining notes are on the crystal's structure and ground state.", "In a crystal of molecules, the gap in r²SCAN+rVV10 was typically 35 to 45% narrower than by G₀W₀ in our tests."], "structure": {"cell": {"a": 5.275, "b": 6.641, "c": 11.757, "beta": 101.92}, "sites": [["C", "2a", 0.0593, 0, 0.1823], ["C", "2a", 0.0795, 0.6399, 0.1493], ["C", "2a", 0.1915, 0.8251, 0.1988], ["C", "2a", 0.2315, 0.8959, 0.6385], ["C", "2a", 0.3067, 0.3359, 0.9351], ["C", "2a", 0.3024, 0.726, 0.5652], ["H", "2a", 0.0202, 0.9051, 0.6208], ["H", "2a", 0.1376, 0.143, 0.2171], ["H", "2a", 0.2667, 0.0339, 0.95], ["H", "2a", 0.2849, 0.6361, 0.8967], ["H", "2a", 0.3078, 0.0361, 0.6097], ["H", "2a", 0.4994, 0.9117, 0.7814], ["O", "2a", 0.1857, 0.4732, 0.1614], ["O", "2a", 0.3236, 0.8566, 0.7569], ["O", "2a", 0.4693, 0.8367, 0.0067], ["N", "2a", 0.1666, 0.1618, 0.9166], ["N", "2a", 0.1852, 0.5034, 0.8842], ["F", "2a", 0.2146, 0.7605, 0.451], ["F", "2a", 0.2025, 0.5488, 0.5898], ["F", "2a", 0.4351, 0.8167, 0.2595], ["F", "2a", 0.4378, 0.2005, 0.4183]], "relaxed_in": "r²SCAN+rVV10", "starting_structure": "a measured one from the Crystallography Open Database"}, "values": {"r²SCAN_gap_without_the_coupling_eV": 3.46, "r²SCAN_gap_with_the_coupling_eV": 3.46, "valence_top_at": "Γ", "conduction_bottom_at": "Γ", "valence_spin_splitting_meV": 0, "valence_spin_splitting_coefficient_α_eV_Å": "under 0.05", "conduction_spin_splitting_meV": 0, "conduction_spin_splitting_coefficient_α_eV_Å": "under 0.05"}, "ground_state": {"method": "r²SCAN+rVV10", "program": "dft", "energy_above_hull_meV_per_atom": 202, "magnetic_order": "none"}, "notes_on_the_results": {"notes": ["Without the coupling, neither edge is a threefold level that lies clear of the other bands, so no split-off energy is given.", "Spins at the valence edge: the band's two branches lie within 1 meV of each other. Near the zone-boundary point k = (0, 0, 0.5) they have no splitting that is linear in k, or one with a coefficient under 0.05 eV Å.", "Spins at the conduction edge: the band's two branches lie within 1 meV of each other. Near Γ they have no splitting that is linear in k, or one with a coefficient under 0.05 eV Å.", "The remaining notes are on the crystal's structure and ground state.", "Its volume ends 6% smaller than in the measured structure from which it began. The calculation leaves out thermal and zero-point expansion."]}, "run_times": {"this_property": ["r²SCAN single point (42 atoms, 30 k-points): 24 s on 4 vCPUs (AMD EPYC).", "r²SCAN single point (42 atoms, 108 k-points): 18 s on 16 vCPUs (AMD EPYC).", "r²SCAN single point with band energies, 2 runs (42 atoms, 30 k-points): 13 s (bands at 22 k-points) and 39 s (bands at 82 k-points) on 16 vCPUs.", "r²SCAN+SOC single point with band energies (42 atoms, 30 k-points, with a search for the band edges over many further k-points): 1.7 min on 16 vCPUs (AMD EPYC).", "Together these used 48 vCPU-minutes."]}}